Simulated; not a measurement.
{"material": "amorphous SiO₂/largely crystalline HfO₂ with an oxide layer of 50% Ca and 50% Y", "family": "dipole layers between amorphous silica and largely crystalline hafnia", "design": {"dopant": "Ca", "codopant": "Y", "share": 50}, "added_cations_1e14_per_cm2": {"Ca": 3.63, "Y": 3.63}, "method": "Learned potentials made this structure. NEP89 quenched the two films, and PET-MAD relaxed them, and then, with every mass set to 25 u, melted the middle of the stack at 5000 K, held it at 3200 K for 4.5 ps, cooled it to 1400 K in 9 ps and then to 100 K, and relaxed it. r²SCAN at 500 eV (PAW, Γ point, dipole correction) then relaxed it for up to 12 steps, towards 0.12 eV/Å. Atoms tagged 0 stayed where the potentials put them, and those tagged 2 moved as one body. The undoped stacks' and crystalline oxides' values were calculated beforehand in the DFT code, with the same PAW files. A threshold shift is the vacuum step of a blank, which is the same stack with a layer of HfO₂, less this stack's.", "check_against_measurements": "This method missed its check: for six elements, differences between mean shifts were 0.32 V off, where 0.25 was allowed and predicting no change gives 0.44. That supports a large change's direction, and not its size. The other quantities are unchecked. No measured shift was compared for Ca. Measured with Y alone, in other stacks: −0.14 V for 0.1 nm of its oxide, and −0.22 V for 0.7 nm (Zheng et al., IEEE Transactions on Electron Devices, 2022).", "limits": "There is no silicon channel, gate metal or fixed charge, and the layer was put at the interface by hand. The potentials have no explicit long-range electrostatics. PET-MAD's energies favour large dipoles more than r²SCAN's do, so it probably exaggerates differences between layers. The slab's free faces can set its gap. The melt's height is fixed by an assumed volume for each oxide, which the added thickness mostly repeats.", "note": "This is one small glass. Its step scatters from glass to glass by 0.6 to 1.2 V, depending on the layer, so only the mean of many is a prediction. A state's shares are as the DFT code divides it among the atoms, and another division would give other shares.", "zero_of_the_shifts": "The blank only adds HfO₂ to HfO₂, which should shift nothing, yet its vacuum step lies 0.26 ± 0.05 V from that of the stack with no layer, for an unknown cause. So the zero of these shifts is unsure by about that much, and those from the blank were mostly more negative than the measured ones.", "threshold_shift_of_all_cells_V": {"mean": -0.735, "standard_error": 0.08, "cells": 128, "mean_from_the_stack_with_no_layer": -0.47}, "r2SCAN": {"vacuum_step_hafnia_less_silica_eV": -0.339, "slab_gap_eV": 4.428, "highest_filled_state_shares": {"O": 0.94, "Si": 0.01, "Hf": 0.03, "Y": 0.01, "Ca": 0.01}, "lowest_empty_state_shares": {"O": 0.67, "Si": 0.2, "Hf": 0.03, "Y": 0.07, "Ca": 0.04}, "threshold_shift_V": -0.577, "largest_force_left_eV_per_angstrom": 1.108, "dopants": {"Ca": {"effective_coordination_number": 4.66, "oxygen_bond_angstrom": 2.295, "share_of_its_oxygens_on_Si": 0.26, "share_of_its_oxygens_on_Hf": 0.79}, "Y": {"effective_coordination_number": 4.95, "oxygen_bond_angstrom": 2.247, "share_of_its_oxygens_on_Si": 0.65, "share_of_its_oxygens_on_Hf": 0.47}}, "Si_O_Si_bridges": 41, "oxygens_on_one_Si": 14, "O_O_bonds": 0}, "structure_from_the_learned_potentials": {"cell_angstrom": [10.5, 10.5, 29.0], "elements": "O O O O O O O O O O Si O O Si O Si O Si Si Si O O Si O Si Si O O O O O O O O O Si Si Si Si O O O O Si Si Si Si O O O O O O Si O Si Si Si O Si Si O O O Si O O O O O O O O O Hf O O Hf O O O O Hf Hf O Hf Hf O O O O O O O Hf Hf Hf O O O Hf O O O O Hf O O O O O Hf Hf O O O O Hf O O O Hf Hf O O Hf Hf O O O Hf O Hf O O Hf Hf O Hf O Hf O O O O O O Y Ca Y Y O O Ca O O O Y O O Ca Ca", "tags": "111111010110011001101100110001111110100000001100101011010100010101000000212212122222111121121111122112211112221212222211212122112222211111212211111111111111111111", "positions_angstrom": [[2.22, 7.544, 12.073], [3.062, 8.745, 14.585], [8.8, 10.038, 10.441], [0.766, 0.608, 10.414], [9.03, 5.872, 11.24], [0.493, 7.418, 14.276], [4.453, 9.65, 6.783], [9.807, 9.559, 12.692], [8.537, 1.467, 6.334], [0.987, 5.825, 10.277], [2.227, 6.174, 11.24], [7.376, 3.233, 5.021], [0.946, 4.693, 7.023], [1.632, 3.614, 13.146], [5.49, 0.182, 10.591], [6.876, 3.673, 8.945], [5.668, 2.308, 6.546], [4.333, 0.85, 11.575], [1.658, 2.041, 10.346], [7.638, 4.477, 6.062], [7.096, 4.478, 10.315], [7.04, 2.076, 9.427], [7.037, 1.801, 5.806], [3.736, 7.984, 8.842], [9.794, 7.114, 15.377], [10.149, 10.22, 9.56], [4.227, 7.091, 6.435], [0.634, 2.072, 6.614], [2.06, 8.692, 6.916], [7.419, 8.534, 12.266], [1.28, 2.776, 11.764], [3.627, 5.929, 10.378], [5.079, 1.858, 12.557], [8.903, 5.79, 15.079], [6.669, 5.98, 12.481], [10.15, 5.696, 7.047], [6.208, 7.502, 12.181], [1.544, 3.213, 7.352], [5.978, 0.838, 9.193], [6.539, 0.26, 5.429], [0.088, 8.867, 8.749], [5.784, 6.479, 8.412], [7.687, 3.846, 7.56], [4.573, 2.698, 7.672], [4.335, 9.294, 13.778], [4.688, 6.909, 9.586], [0.469, 8.68, 7.166], [9.09, 5.178, 5.921], [5.591, 7.615, 10.705], [5.279, 3.87, 8.587], [3.648, 10.128, 12.487], [10.352, 9.984, 6.391], [9.777, 3.671, 10.075], [8.404, 9.771, 12.042], [9.738, 0.863, 8.521], [7.746, 4.995, 11.749], [5.798, 6.813, 6.804], [9.977, 5.237, 10.035], [4.536, 1.378, 8.628], [9.944, 0.983, 6.921], [3.575, 8.362, 7.253], [7.699, 0.665, 12.501], [6.461, 5.6, 5.975], [8.056, 3.725, 12.721], [6.073, 9.755, 6.646], [0.297, 3.559, 14.064], [9.519, 5.755, 8.54], [6.605, 8.215, 6.494], [3.15, 3.108, 7.011], [6.627, 10.364, 8.062], [1.504, 2.949, 8.94], [10.481, 7.232, 6.649], [4.706, 1.38, 22.162], [4.715, 10.368, 18.17], [1.204, 8.101, 23.551], [1.201, 9.355, 21.968], [3.184, 5.807, 16.141], [6.452, 5.517, 22.451], [0.582, 0.15, 14.957], [1.206, 6.63, 22.163], [6.452, 4.142, 23.921], [8.2, 9.357, 21.968], [9.953, 5.518, 22.451], [4.705, 2.85, 23.553], [2.864, 10.256, 20.06], [4.673, 3.964, 19.887], [8.129, 9.498, 19.817], [8.466, 5.538, 18.332], [8.203, 6.633, 22.161], [10.075, 5.341, 20.371], [3.44, 2.098, 16.769], [1.206, 4.104, 21.971], [4.331, 7.537, 18.721], [6.446, 0.059, 20.361], [9.812, 1.562, 18.564], [0.967, 9.374, 19.587], [1.315, 3.732, 19.891], [2.955, 1.702, 23.979], [2.953, 4.143, 23.929], [9.688, 8.168, 19.58], [8.354, 4.162, 19.816], [9.948, 1.703, 23.978], [2.955, 6.954, 23.979], [6.712, 8.178, 19.478], [5.082, 7.908, 13.29], [4.905, 9.199, 19.713], [2.151, 5.096, 12.553], [6.453, 9.394, 23.926], [8.204, 1.385, 22.152], [4.703, 6.632, 22.159], [1.243, 4.976, 18.308], [9.951, 0.267, 22.452], [2.973, 6.189, 18.184], [6.452, 6.951, 23.978], [9.953, 6.953, 23.977], [4.709, 9.356, 21.966], [4.7, 4.105, 21.97], [2.953, 0.268, 22.451], [3.048, 2.695, 20.223], [9.99, 2.882, 20.106], [1.202, 1.38, 22.168], [3.375, 1.375, 18.645], [4.705, 8.101, 23.551], [1.334, 2.136, 18.499], [2.954, 9.394, 23.92], [8.203, 2.851, 23.547], [6.449, 1.344, 13.993], [7.886, 0.774, 15.285], [8.203, 4.109, 21.965], [6.458, 1.7, 23.976], [8.202, 8.102, 23.552], [9.952, 4.145, 23.922], [6.456, 0.265, 22.45], [3.018, 5.274, 20.204], [7.979, 2.64, 18.637], [9.467, 10.34, 16.071], [10.268, 6.473, 18.625], [1.616, 7.585, 18.954], [1.203, 2.853, 23.555], [0.442, 10.251, 17.873], [2.954, 5.515, 22.456], [9.948, 9.394, 23.923], [9.924, 0.164, 20.306], [5.14, 2.34, 18.912], [9.748, 2.115, 16.588], [5.325, 10.303, 14.526], [2.81, 3.272, 14.213], [8.791, 3.707, 14.941], [1.371, 2.074, 15.848], [2.472, 6.641, 14.299], [4.293, 3.779, 15.877], [6.455, 5.0, 20.253], [3.149, 1.512, 10.693], [6.36, 6.399, 18.307], [8.942, 8.483, 15.613], [0.131, 6.867, 16.737], [8.373, 10.484, 18.037], [1.245, 9.383, 13.297], [4.617, 4.848, 18.035], [6.287, 2.973, 15.233], [8.813, 2.144, 11.137], [6.539, 1.259, 17.504]]}, "structure_after_r2SCAN": {"cell_angstrom": [10.5, 10.5, 29.0], "elements": "O O O O O O O O O O Si O O Si O Si O Si Si Si O O Si O Si Si O O O O O O O O O Si Si Si Si O O O O Si Si Si Si O O O O O O Si O Si Si Si O Si Si O O O Si O O O O O O O O O Hf O O Hf O O O O Hf Hf O Hf Hf O O O O O O O Hf Hf Hf O O O Hf O O O O Hf O O O O O Hf Hf O O O O Hf O O O Hf Hf O O Hf Hf O O O Hf O Hf O O Hf Hf O Hf O Hf O O O O O O Y Ca Y Y O O Ca O O O Y O O Ca Ca", "tags": "111111010110011001101100110001111110100000001100101011010100010101000000212212122222111121121111122112211112221212222211212122112222211111212211111111111111111111", "positions_angstrom": [[2.192, 7.627, 11.752], [2.938, 8.656, 14.299], [9.093, 10.008, 10.694], [0.914, 0.567, 10.373], [9.132, 5.916, 11.172], [0.224, 7.566, 13.672], [4.453, 9.65, 6.783], [9.636, 9.941, 13.254], [8.537, 1.467, 6.334], [1.082, 5.747, 10.089], [2.296, 6.203, 11.052], [7.376, 3.233, 5.021], [0.946, 4.693, 7.023], [1.732, 3.729, 12.976], [5.489, 0.18, 10.575], [6.876, 3.673, 8.945], [5.668, 2.308, 6.546], [4.366, 0.898, 11.558], [1.718, 2.07, 10.326], [7.638, 4.477, 6.062], [7.138, 4.516, 10.276], [7.044, 2.075, 9.421], [7.037, 1.801, 5.806], [3.736, 7.984, 8.842], [9.85, 7.151, 14.98], [10.232, 10.239, 9.558], [4.227, 7.091, 6.435], [0.634, 2.072, 6.614], [2.06, 8.692, 6.916], [7.567, 8.518, 12.33], [1.23, 2.792, 11.706], [3.746, 5.921, 10.314], [5.108, 1.903, 12.538], [8.748, 5.968, 14.864], [6.746, 6.012, 12.399], [10.15, 5.696, 7.047], [6.3, 7.545, 12.134], [1.544, 3.213, 7.352], [5.978, 0.838, 9.193], [6.539, 0.26, 5.429], [0.088, 8.867, 8.749], [5.784, 6.479, 8.412], [7.687, 3.846, 7.56], [4.573, 2.698, 7.672], [4.277, 9.252, 13.65], [4.756, 6.965, 9.584], [0.469, 8.68, 7.166], [9.09, 5.178, 5.921], [5.716, 7.698, 10.641], [5.279, 3.87, 8.587], [3.639, 10.147, 12.363], [10.352, 9.984, 6.391], [9.783, 3.659, 10.011], [8.434, 9.857, 12.236], [9.738, 0.863, 8.521], [7.844, 5.048, 11.677], [5.798, 6.813, 6.804], [10.038, 5.217, 9.986], [4.536, 1.378, 8.628], [9.944, 0.983, 6.921], [3.575, 8.362, 7.253], [7.568, 0.707, 12.368], [6.461, 5.6, 5.975], [8.224, 3.796, 12.626], [6.073, 9.755, 6.646], [0.463, 3.953, 13.924], [9.519, 5.755, 8.54], [6.605, 8.215, 6.494], [3.15, 3.108, 7.011], [6.627, 10.364, 8.062], [1.504, 2.949, 8.94], [10.481, 7.232, 6.649], [5.419, 1.521, 21.526], [5.37, 10.502, 17.611], [1.917, 8.242, 22.916], [1.914, 9.496, 21.333], [3.671, 5.969, 15.609], [7.166, 5.658, 21.816], [1.092, 0.18, 14.528], [1.919, 6.771, 21.528], [7.165, 4.283, 23.286], [8.913, 9.498, 21.333], [10.666, 5.659, 21.816], [5.418, 2.99, 22.918], [3.564, 10.39, 19.493], [5.367, 4.155, 19.255], [8.845, 9.493, 19.216], [9.168, 5.63, 17.685], [8.916, 6.774, 21.526], [10.788, 5.49, 19.706], [4.077, 2.182, 16.223], [1.92, 4.245, 21.336], [5.049, 7.708, 18.062], [7.184, 0.158, 19.705], [10.476, 1.625, 18.033], [1.679, 9.48, 18.959], [1.96, 3.886, 19.266], [3.668, 1.843, 23.344], [3.666, 4.284, 23.294], [10.442, 8.232, 18.998], [9.033, 4.308, 19.201], [10.662, 1.844, 23.343], [3.668, 7.094, 23.344], [7.4, 8.23, 18.867], [5.137, 7.943, 13.176], [5.619, 9.314, 19.118], [2.251, 5.171, 12.353], [7.166, 9.534, 23.291], [8.917, 1.526, 21.517], [5.417, 6.773, 21.524], [1.931, 5.131, 17.688], [10.664, 0.408, 21.817], [3.69, 6.364, 17.612], [7.165, 7.092, 23.343], [10.666, 7.094, 23.342], [5.423, 9.497, 21.331], [5.414, 4.246, 21.335], [3.666, 0.408, 21.816], [3.696, 2.893, 19.601], [10.658, 3.01, 19.53], [1.916, 1.521, 21.533], [4.041, 1.508, 18.1], [5.418, 8.242, 22.916], [1.951, 2.314, 17.872], [3.667, 9.535, 23.285], [8.916, 2.992, 22.912], [6.437, 1.294, 13.964], [7.949, 0.656, 15.056], [8.917, 4.25, 21.33], [7.171, 1.841, 23.34], [8.916, 8.243, 22.917], [10.665, 4.286, 23.287], [7.169, 0.406, 21.815], [3.715, 5.465, 19.583], [8.669, 2.789, 18.04], [9.803, 10.429, 15.421], [10.959, 6.566, 17.954], [2.258, 7.758, 18.068], [1.916, 2.994, 22.92], [1.205, 10.427, 17.335], [3.667, 5.656, 21.82], [10.662, 9.535, 23.288], [10.624, 0.262, 19.699], [5.797, 2.469, 18.409], [10.175, 2.001, 15.992], [5.243, 10.262, 14.426], [2.962, 3.324, 13.924], [8.972, 3.826, 14.808], [1.927, 1.942, 15.499], [2.194, 6.598, 14.212], [4.702, 3.976, 15.34], [7.156, 5.149, 19.616], [3.22, 1.645, 10.689], [7.119, 6.609, 17.418], [9.295, 8.436, 15.75], [0.595, 6.571, 15.868], [9.092, 10.552, 17.512], [1.277, 9.401, 12.857], [5.314, 4.995, 17.373], [6.68, 3.05, 14.969], [8.875, 2.175, 11.176], [7.208, 1.318, 17.182]]}, "run_times": ["melt and quench of 2 cells with the learned potential PET-MAD, 64 runs (162 atoms): 2,284 to 5,014 s each on 4 vCPUs (AMD EPYC, Intel Xeon).", "r²SCAN relaxation, 128 runs (162 atoms): 101 to 951 s each on 16 vCPUs (AMD EPYC, Intel Xeon).", "HSE06 single point, 4 runs (162 atoms): 421 to 576 s each on 16 vCPUs (AMD EPYC)."]}